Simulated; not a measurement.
{"formula": "RbErO2", "space_group": "R-3m", "property": "band gap", "method": {"name": "HSE06, without phonons or spin–orbit coupling", "program": "our DFT code"}, "notes": ["Real 4f levels can lie within the gap, and absorb light below it.", "Coordinates of k are in the reciprocal axes of the conventional cell.", "The remaining notes are on the crystal's structure and ground state.", "Er is calculated as trivalent, with its 4f electrons held in the core, so their moment and levels are left out. Its PAW file is pslibrary's, regenerated with an added f projector that was set by agreement with VASP."], "values": {"band_gap_eV": 5.13, "gap_type": "indirect", "valence_top_at": "Γ", "conduction_bottom_at": "zone-boundary point k = (0, 0.5, 1)", "least_direct_gap_eV": 5.35, "least_direct_gap_at": "zone-boundary point k = (0, 0.5, 1)"}, "structure": {"cell": {"a": 3.435, "c": 19.481}, "sites": [["Rb", "3a", 0, 0, 0], ["Er", "3b", 0, 0, 0.5], ["O", "6c", 0, 0, 0.2247]], "relaxed_in": "r²SCAN", "starting_structure": "a measured one from the Crystallography Open Database"}, "ground_state": {"method": "r²SCAN", "program": "our DFT code", "energy_above_hull_meV_per_atom": 0, "band_gap_eV": 4.14, "magnetic_order_without_4f_moments": "none"}, "notes_on_the_results": {"on_the_method": {"known_error": "In our tests on crystals other than halides to which it gave 4 to 6 eV, HSE06 missed 14 measured band gaps by 0.4 eV on average, nearly always too narrow, and 28 edges of absorption by as much, either way."}}, "run_times": {"this_property": ["Our DFT code, HSE06 single point with band energies (4 atoms, 100 k-points, bands at 3 k-points): 19 s on 16 vCPUs (AMD EPYC)."]}}